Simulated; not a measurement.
{"formula": "In", "space_group": "Im-3m", "property": "Bader charges", "method": {"name": "r²SCAN, with Bader's analysis of the density", "program": "our DFT code", "known_error": "In our tests on over 100 crystals, our DFT code's and VASP's mean charges of an element differed by 0.01 e in the median, and by about 0.3 e at most, in perchlorates, where our DFT code's match a calculation with all the electrons."}, "notes": ["A Bader charge is not an oxidation state: in a salt it's usually smaller, and in an alloy it also counts how the atoms share the space.", "Our own script averages the atoms' charges, and gives any maximum of the density on a bond between two like atoms of a non-metal or metalloid to those atoms.", "Electrons between the atoms, as in an electride, count as an atom's unless the density has a maximum there."], "caution": "The crystal's structure or ground state is in some doubt; see the notes after the results.", "structure": {"cell": {"a": 3.763}, "sites": [["In", "2a", 0, 0, 0]], "relaxed_in": "r²SCAN", "starting_structure": "a calculated one from the Open Quantum Materials Database"}, "values": {"mean_charges_e": {"In": 0.0}, "mean_basin_volumes_Å3": {"In": 26.6}}, "ground_state": {"method": "r²SCAN", "program": "our DFT code", "energy_above_hull_meV_per_atom": 24, "magnetic_order": "none"}, "notes_on_the_results": {"notes": ["The remaining notes are on the crystal's structure and ground state.", "Another structure of this formula, a measured one (COD 2100456) in space group I4/mmm, lies 24 meV per atom below the crystal."]}, "run_times": {"this_property": ["Our DFT code, r²SCAN single point with Bader charges (1 atom, 20×20×20 k-mesh): 3 s on 4 vCPUs (AMD EPYC)."]}}